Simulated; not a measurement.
{"series": "recombinative desorption, as the face changes (reaction: I* + H* → HI(g); crystal: Si; cover of the other sites: H; site's atoms: Si and Ge)", "what_changes": "the face", "about": "These values are gathered from the members' own records, and the series may have further members that aren't given here. A pair of members is compared in the methods that have both. The methods disagree on it if two put it in opposite orders, each by more than any stated margin, and it's otherwise too close to tell if one is within that margin. Signs are counted likewise. A percentage is null where the mean size is within the margin. Agreement between methods doesn't show that they're right.", "quantities": [{"quantity": "the largest rise on the whole way from the reactants to the products, any desorption included, in eV", "methods_and_checks": [{"for": ["(001)-2×1, at the two atoms of one dimer (Si–I and Ge–H)"], "about": "Plane-wave PAW DFT on slabs in the DFT code, with no zero-point terms. A learned potential proposed the structures, r²SCAN+rVV10 converged them, and any other method is a single point on those. This sort of step missed our check against measurements. Against 6 measured barriers to the desorption of H₂ from Si, Ge and diamond, and of HCl and HBr from Ge, with zero-point terms added and the lowest of our mechanisms for each, r²SCAN+rVV10 was off by 0.33 eV on average (15% of their mean size), and too high in 4. On the same structures the error was 0.34 eV (15%) in HSE06-D3(BJ), 0.43 eV (19%) in rev-vdW-DF2, 0.49 eV (21%) in RPBE. Of 8 differences over 0.3 eV between those cases, r²SCAN+rVV10 had the right sign in 8, and was off by 0.63 eV (39%) on average. Most of the references rest on desorption peaks with an assumed prefactor, and are uncertain by about 15%. The largest misses, on diamond, are each for one mechanism. RPBE has no dispersion term, so can put a state that dispersion binds, as it does a large adsorbed molecule, far too high. The methods' agreement is therefore also counted without it. A value “on a cluster” is a hybrid's on the slab, corrected to the named method on a cluster that is cut from it, and so isn't independent of that hybrid's."}, {"for": ["(111), at two neighbouring top atoms (Si–I and Ge–H)"], "about": "Plane-wave PAW DFT on slabs in the DFT code, with no zero-point terms. A learned potential proposed the structures, r²SCAN+rVV10 converged them, and any other method is a single point on those. This sort of step missed our check against measurements. Against 6 measured barriers to the desorption of H₂ from Si, Ge and diamond, and of HCl and HBr from Ge, with zero-point terms added and the lowest of our mechanisms for each, r²SCAN+rVV10 was off by 0.33 eV on average (15% of their mean size), and too high in 4. On the same structures the error was 0.34 eV (15%) in HSE06-D3(BJ), 0.43 eV (19%) in rev-vdW-DF2, 0.49 eV (21%) in RPBE. Of 8 differences over 0.3 eV between those cases, r²SCAN+rVV10 had the right sign in 8, and was off by 0.63 eV (39%) on average. Most of the references rest on desorption peaks with an assumed prefactor, and are uncertain by about 15%. The largest misses, on diamond, are each for one mechanism. RPBE has no dispersion term, so can put a state that dispersion binds, as it does a large adsorbed molecule, far too high. The methods' agreement is therefore also counted without it."}], "members": [{"member": "(001)-2×1, at the two atoms of one dimer (Si–I and Ge–H)", "note": "No saddle was found. Its own record lists a doubt.", "r²SCAN+rVV10": 2.81, "CCSD(T) on a cluster": 2.85, "HSE06-D3(BJ)": 2.89, "rev-vdW-DF2": 2.48, "RPBE": 2.08, "ωB97M-V": 2.91}, {"member": "(111), at two neighbouring top atoms (Si–I and Ge–H)", "note": "No saddle was found.", "r²SCAN+rVV10": 3.05, "HSE06-D3(BJ)": 3.18, "rev-vdW-DF2": 2.97, "RPBE": 2.48}], "agreement": {"margin": 0.03, "all methods but CCSD(T) on a cluster and RPBE": {"on_each_member's_sign": {"agree": 2, "disagree": 0}, "on_each_pair's_order": {"agree": 1, "disagree": 0}}, "all methods": {"on_each_member's_sign": {"agree": 2, "disagree": 0}, "on_each_pair's_order": {"agree": 1, "disagree": 0}}, "HSE06-D3(BJ) against r²SCAN+rVV10": {"on_each_member's_sign": {"agree": 2, "disagree": 0}, "on_each_pair's_order": {"agree": 1, "disagree": 0}, "mean_difference": 0.105, "mean_absolute_difference_as_percent_of_the_mean_size": 3.6, "mean_absolute_difference_in_changes_between_members_as_percent_of_their_mean_size": 20.8}, "rev-vdW-DF2 against r²SCAN+rVV10": {"on_each_member's_sign": {"agree": 2, "disagree": 0}, "on_each_pair's_order": {"agree": 1, "disagree": 0}, "mean_difference": -0.205, "mean_absolute_difference_as_percent_of_the_mean_size": 7.0, "mean_absolute_difference_in_changes_between_members_as_percent_of_their_mean_size": 104.2}, "RPBE against r²SCAN+rVV10": {"on_each_member's_sign": {"agree": 2, "disagree": 0}, "on_each_pair's_order": {"agree": 1, "disagree": 0}, "mean_difference": -0.65, "mean_absolute_difference_as_percent_of_the_mean_size": 22.2, "mean_absolute_difference_in_changes_between_members_as_percent_of_their_mean_size": 66.7}}}, {"quantity": "the reaction energy, in eV", "methods_and_checks": [{"for": ["(001)-2×1, at the two atoms of one dimer (Si–I and Ge–H)"], "about": "Plane-wave PAW DFT on slabs in the DFT code, with no zero-point terms. A learned potential proposed the structures, r²SCAN+rVV10 converged them, and any other method is a single point on those. This sort of step missed our check against measurements. Against 6 measured barriers to the desorption of H₂ from Si, Ge and diamond, and of HCl and HBr from Ge, with zero-point terms added and the lowest of our mechanisms for each, r²SCAN+rVV10 was off by 0.33 eV on average (15% of their mean size), and too high in 4. On the same structures the error was 0.34 eV (15%) in HSE06-D3(BJ), 0.43 eV (19%) in rev-vdW-DF2, 0.49 eV (21%) in RPBE. Of 8 differences over 0.3 eV between those cases, r²SCAN+rVV10 had the right sign in 8, and was off by 0.63 eV (39%) on average. Most of the references rest on desorption peaks with an assumed prefactor, and are uncertain by about 15%. The largest misses, on diamond, are each for one mechanism. RPBE has no dispersion term, so can put a state that dispersion binds, as it does a large adsorbed molecule, far too high. The methods' agreement is therefore also counted without it. A value “on a cluster” is a hybrid's on the slab, corrected to the named method on a cluster that is cut from it, and so isn't independent of that hybrid's."}, {"for": ["(111), at two neighbouring top atoms (Si–I and Ge–H)"], "about": "Plane-wave PAW DFT on slabs in the DFT code, with no zero-point terms. A learned potential proposed the structures, r²SCAN+rVV10 converged them, and any other method is a single point on those. This sort of step missed our check against measurements. Against 6 measured barriers to the desorption of H₂ from Si, Ge and diamond, and of HCl and HBr from Ge, with zero-point terms added and the lowest of our mechanisms for each, r²SCAN+rVV10 was off by 0.33 eV on average (15% of their mean size), and too high in 4. On the same structures the error was 0.34 eV (15%) in HSE06-D3(BJ), 0.43 eV (19%) in rev-vdW-DF2, 0.49 eV (21%) in RPBE. Of 8 differences over 0.3 eV between those cases, r²SCAN+rVV10 had the right sign in 8, and was off by 0.63 eV (39%) on average. Most of the references rest on desorption peaks with an assumed prefactor, and are uncertain by about 15%. The largest misses, on diamond, are each for one mechanism. RPBE has no dispersion term, so can put a state that dispersion binds, as it does a large adsorbed molecule, far too high. The methods' agreement is therefore also counted without it."}], "members": [{"member": "(001)-2×1, at the two atoms of one dimer (Si–I and Ge–H)", "note": "Its own record lists a doubt.", "r²SCAN+rVV10": 2.81, "CCSD(T) on a cluster": 2.85, "HSE06-D3(BJ)": 2.89, "rev-vdW-DF2": 2.48, "RPBE": 2.08, "ωB97M-V": 2.91}, {"member": "(111), at two neighbouring top atoms (Si–I and Ge–H)", "r²SCAN+rVV10": 3.05, "HSE06-D3(BJ)": 3.18, "rev-vdW-DF2": 2.97, "RPBE": 2.48}], "agreement": {"margin": 0.03, "all methods but CCSD(T) on a cluster and RPBE": {"on_each_member's_sign": {"agree": 2, "disagree": 0}, "on_each_pair's_order": {"agree": 1, "disagree": 0}}, "all methods": {"on_each_member's_sign": {"agree": 2, "disagree": 0}, "on_each_pair's_order": {"agree": 1, "disagree": 0}}, "HSE06-D3(BJ) against r²SCAN+rVV10": {"on_each_member's_sign": {"agree": 2, "disagree": 0}, "on_each_pair's_order": {"agree": 1, "disagree": 0}, "mean_difference": 0.105, "mean_absolute_difference_as_percent_of_the_mean_size": 3.6, "mean_absolute_difference_in_changes_between_members_as_percent_of_their_mean_size": 20.8}, "rev-vdW-DF2 against r²SCAN+rVV10": {"on_each_member's_sign": {"agree": 2, "disagree": 0}, "on_each_pair's_order": {"agree": 1, "disagree": 0}, "mean_difference": -0.205, "mean_absolute_difference_as_percent_of_the_mean_size": 7.0, "mean_absolute_difference_in_changes_between_members_as_percent_of_their_mean_size": 104.2}, "RPBE against r²SCAN+rVV10": {"on_each_member's_sign": {"agree": 2, "disagree": 0}, "on_each_pair's_order": {"agree": 1, "disagree": 0}, "mean_difference": -0.65, "mean_absolute_difference_as_percent_of_the_mean_size": 22.2, "mean_absolute_difference_in_changes_between_members_as_percent_of_their_mean_size": 66.7}}}]}